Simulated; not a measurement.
{"material": "amorphous Y₄₈Zr₃₀Al₂₂ oxide", "family": "amorphous high-κ oxides", "design": {"base": "Y", "second": "Zr", "second_percent": 30, "third": "Al", "third_percent": 22, "fourth": null, "fourth_percent": 0, "nitrogen": 0}, "nominal_atomic_percent": {"Al": 8.3, "O": 62.26, "Y": 18.11, "Zr": 11.32}, "method": "One cell of this glass, which learned potentials quenched from the melt and DFT then relaxed. One cell's values scatter about the glass's. Springs kept the hot anions from pairing. So fast a quench leaves more disorder than a real glass has, and the composition may really crystallise or unmix. VASP then calculated the cells in r²SCAN+rVV10 at one k-point, without spin. A cell counts as relaxed if no force is over 0.15 eV/Å. A learned potential proposes how the ions follow a strain or a field, and directions in which it slides are pinned. That can leave one cell's modulus a fifth too high. The moduli are Voigt's averages, an upper bound. Neighbours are counted within 1.32 times the cation's usual distance to its three nearest anions, and their means are over the cations. The mean bond length averages each kind of bond's median. The formation energy is from the elements' crystals and molecules, whose runs had their own cutoff and k-meshes, with no correction. The electrons' responses are plain r²SCAN's. The spectrum is of independent electrons on a finer mesh, with the empty bands raised by HSE06's shift. Tauc's line is fitted where α is 30,000 to 200,000 per cm, and no gap is given where it ends well below the cells' lowest transitions. The index is at 633 nm, from ε∞ in a finite field, with that spectrum's dispersion.", "check_against_measurements": {"summary": "Against measurements on dense films and bulk glasses of oxides and oxynitrides, this method's mean error, and its root-mean-square error in a change, were: density 1% low and 5% (45 cases); Young's modulus 18% low and 21% (29 cases); index 1% high and 3% (34 cases); dielectric constant κ 3% low and 37% (76 cases); Tauc gap 13% low and 23% (31 cases, and 1 with no value). Over amorphous materials of all sorts, they were 1% high and 2% for 50 bond lengths, and 1% high and 13% for 53 coordination numbers. No formation energy or thermal conductivity was compared.", "properties": {"density": {"bar": "met", "least_change_taken_as_resolved": "12%"}, "Young's modulus": {"bar": "missed, with an error in a change of 21% (23% among films), against a bar of 11% and 64% for predicting no change", "least_change_taken_as_resolved": "26%"}, "refractive index": {"bar": "missed, with an error in a change of 4.1% among films, against a bar of 3.5% and 19% for predicting no change", "least_change_taken_as_resolved": "7%"}, "dielectric constant κ": {"bar": "missed, with an error in a change of 37% (45% among films), against a bar of 15% and 90% for predicting no change", "least_change_taken_as_resolved": "57%"}, "Tauc gap": {"bar": "missed, with an error in a change of 23%, against a bar of 9% and 39% for predicting no change", "least_change_taken_as_resolved": "26%"}, "mean bond length": {"bar": "missed, with an error in a change of 2.7% among films, against a bar of 2% and 22% for predicting no change", "least_change_taken_as_resolved": "4%"}, "mean coordination number": {"bar": "missed, with an error in a change of 13% (15% among films), against a bar of 10% and 69% for predicting no change", "least_change_taken_as_resolved": "17%"}}}, "known_limit": "In the comparison with measurements, five of nine films with much La or Zr had a calculated κ of 1.6 to 1.8 times the measured one, though two of LaLuO₃ had a third too little. So a rise in κ that comes from adding either may not be real.", "atoms_in_the_cell": {"Al": 8, "O": 61, "Y": 18, "Zr": 11}, "density_g_per_cm3": 4.976, "youngs_modulus_gpa": 123.174, "mean_coordination": 6.027, "mean_bond_length_angstrom": 2.183, "formation_energy_ev_per_atom": -3.668, "static_dielectric_constant": 19.726, "refractive_index": 2.002, "tauc_gap_ev": 5.29, "bulk_modulus_gpa": 100.395, "shear_modulus_gpa": 47.539, "electronic_dielectric_constant": 3.894, "hse06_gap_between_levels_at_gamma_ev": 5.22, "failures": [], "structure_from_the_learned_potential": {"cubic_cell_side_angstrom": 10.862, "positions_angstrom": {"Al": [[1.284, 4.506, 2.389], [7.515, 1.646, 2.179], [9.384, 3.546, 4.091], [4.08, 5.253, 1.625], [6.485, 1.805, 7.136], [7.062, 6.203, 9.682], [1.58, 6.954, 0.471], [7.023, 5.936, 1.717]], "O": [[7.573, 10.212, 9.087], [7.795, 4.583, 0.873], [2.219, 8.047, 9.711], [7.374, 9.434, 0.931], [4.448, 3.919, 0.573], [6.217, 2.81, 2.302], [4.753, 1.458, 7.218], [10.347, 0.564, 5.364], [10.561, 4.234, 8.395], [8.735, 5.843, 9.531], [9.947, 8.159, 10.433], [1.832, 1.388, 1.861], [2.097, 0.051, 10.51], [10.391, 6.965, 4.431], [4.901, 1.257, 10.477], [10.369, 0.37, 8.222], [1.786, 2.324, 9.093], [6.22, 6.411, 5.805], [8.15, 4.794, 4.021], [0.888, 3.629, 0.895], [9.293, 6.123, 6.824], [6.629, 3.421, 6.382], [1.186, 8.615, 1.132], [3.809, 8.307, 3.378], [4.049, 3.873, 7.991], [9.871, 2.479, 10.338], [0.197, 3.948, 3.654], [4.726, 9.339, 0.69], [2.268, 1.265, 6.039], [0.071, 8.508, 8.145], [1.641, 10.122, 3.508], [6.217, 6.654, 0.271], [3.298, 6.503, 0.693], [8.994, 2.074, 3.126], [7.524, 1.266, 0.396], [7.014, 0.327, 6.392], [7.612, 2.147, 8.537], [6.981, 0.248, 3.022], [4.455, 2.504, 4.431], [2.023, 10.014, 8.027], [6.308, 7.265, 8.505], [4.95, 9.722, 8.888], [6.748, 8.807, 4.636], [3.731, 6.53, 8.179], [2.996, 4.352, 2.716], [8.122, 7.194, 2.341], [0.706, 5.916, 10.134], [0.877, 6.163, 1.954], [4.223, 0.102, 3.032], [9.723, 3.357, 5.844], [8.892, 9.012, 6.187], [10.363, 0.028, 0.157], [4.322, 4.894, 5.575], [9.711, 9.787, 2.956], [1.77, 3.817, 6.552], [5.484, 5.763, 2.742], [1.199, 6.353, 7.47], [1.383, 8.928, 5.756], [4.111, 8.533, 6.218], [6.522, 4.685, 8.932], [2.342, 6.549, 4.899]], "Y": [[6.452, 9.146, 7.209], [2.061, 4.615, 8.684], [4.017, 2.278, 2.327], [9.894, 4.541, 0.092], [6.245, 3.15, 10.639], [6.075, 4.077, 4.313], [8.282, 7.037, 4.847], [5.823, 9.331, 2.711], [1.173, 7.901, 3.537], [0.123, 0.725, 3.222], [0.414, 5.381, 5.629], [8.177, 10.614, 4.692], [4.468, 7.696, 10.046], [3.428, 0.67, 8.777], [3.197, 10.388, 4.979], [8.496, 4.177, 7.562], [2.8, 10.102, 1.599], [0.404, 2.162, 6.983]], "Zr": [[5.268, 5.419, 7.425], [3.586, 2.921, 6.171], [10.645, 9.824, 6.613], [10.32, 6.652, 8.591], [0.905, 1.792, 0.002], [8.878, 0.836, 9.594], [4.271, 6.969, 4.787], [2.362, 8.065, 7.455], [9.117, 8.707, 1.354], [6.094, 10.491, 10.484], [0.714, 9.491, 9.896]]}}, "structure_relaxed_by_dft": {"cubic_cell_side_angstrom": 10.82, "positions_angstrom": {"Al": [[1.304, 4.479, 2.377], [7.471, 1.621, 2.171], [9.336, 3.535, 4.065], [4.075, 5.263, 1.632], [6.449, 1.806, 7.12], [7.049, 6.189, 9.651], [1.56, 6.936, 0.459], [7.02, 5.951, 1.742]], "O": [[7.524, 10.188, 9.025], [7.787, 4.589, 0.913], [2.194, 8.016, 9.685], [7.376, 9.419, 0.875], [4.426, 3.933, 0.572], [6.194, 2.803, 2.288], [4.728, 1.404, 7.16], [10.301, 0.609, 5.369], [10.54, 4.174, 8.33], [8.705, 5.752, 9.491], [9.897, 8.079, 10.354], [1.843, 1.376, 1.85], [2.079, 0.038, 10.464], [10.348, 6.919, 4.396], [4.848, 1.263, 10.489], [10.357, 0.36, 8.243], [1.776, 2.311, 9.055], [6.185, 6.341, 5.746], [8.113, 4.791, 3.97], [0.953, 3.619, 0.865], [9.236, 6.118, 6.806], [6.569, 3.43, 6.38], [1.113, 8.579, 1.136], [3.776, 8.257, 3.343], [4.045, 3.815, 7.969], [9.825, 2.472, 10.352], [0.201, 3.876, 3.608], [4.714, 9.282, 0.683], [2.237, 1.248, 6.004], [0.058, 8.471, 8.081], [1.648, 10.102, 3.503], [6.207, 6.644, 0.285], [3.281, 6.511, 0.711], [8.919, 2.038, 3.159], [7.484, 1.268, 0.398], [7.018, 0.357, 6.367], [7.564, 2.156, 8.522], [6.944, 0.203, 2.978], [4.444, 2.454, 4.397], [2.0, 9.971, 7.974], [6.295, 7.226, 8.451], [4.904, 9.68, 8.855], [6.688, 8.792, 4.674], [3.714, 6.481, 8.139], [3.01, 4.356, 2.731], [8.059, 7.261, 2.362], [0.713, 5.877, 10.089], [0.855, 6.122, 1.938], [4.232, 0.075, 2.999], [9.671, 3.373, 5.814], [8.89, 8.995, 6.131], [10.269, 10.792, 0.178], [4.278, 4.854, 5.542], [9.692, 9.786, 2.965], [1.766, 3.805, 6.514], [5.467, 5.777, 2.747], [1.181, 6.322, 7.44], [1.395, 8.891, 5.71], [4.111, 8.502, 6.193], [6.486, 4.67, 8.926], [2.325, 6.517, 4.908]], "Y": [[6.419, 9.122, 7.151], [2.061, 4.593, 8.652], [4.007, 2.25, 2.276], [9.877, 4.539, 0.151], [6.224, 3.155, 10.614], [6.044, 4.064, 4.285], [8.252, 7.03, 4.842], [5.835, 9.22, 2.684], [1.172, 7.883, 3.53], [0.156, 0.77, 3.246], [0.403, 5.353, 5.612], [8.163, 10.604, 4.664], [4.453, 7.658, 9.992], [3.402, 0.668, 8.741], [3.239, 10.365, 4.954], [8.467, 4.166, 7.558], [2.793, 10.034, 1.593], [0.384, 2.18, 6.982]], "Zr": [[5.261, 5.364, 7.387], [3.565, 2.894, 6.128], [10.641, 9.81, 6.578], [10.269, 6.631, 8.567], [0.901, 1.779, 10.818], [8.824, 0.828, 9.579], [4.256, 6.922, 4.763], [2.356, 8.015, 7.403], [9.133, 8.739, 1.328], [6.052, 10.454, 10.443], [0.691, 9.466, 9.819]]}}, "run_times": ["melt and quench on the learned potential PET-MAD-S 1.6 (with VASP's single points, to correct its pressure), 6 runs (98 to 101 atoms): 7,141 to 10,897 s each on 4 vCPUs (AMD EPYC).", "r²SCAN+rVV10 relaxation in VASP, 6 runs (98 to 101 atoms): 291 to 909 s each on 16 vCPUs (AMD EPYC, Intel Xeon).", "r²SCAN response to a field in VASP, 4 runs (98 to 101 atoms): 1,328 to 2,577 s each on 16 vCPUs (AMD EPYC).", "r²SCAN+rVV10 force constants in VASP, 4 runs (98 to 101 atoms): 465 to 1,028 s each on 16 vCPUs (AMD EPYC).", "r²SCAN+rVV10 elastic constants in VASP, 6 runs (98 to 101 atoms): 778 to 1,103 s each on 16 vCPUs (AMD EPYC, Intel Xeon).", "HSE06 levels in VASP, 4 runs (98 to 101 atoms): 209 to 425 s each on 16 vCPUs (AMD EPYC).", "r²SCAN optical spectrum in VASP, 4 runs (98 to 101 atoms): 609 to 1,165 s each on 16 vCPUs (AMD EPYC)."]}